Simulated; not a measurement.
{"property": "capture of carriers at a defect's level", "host": "zinc-blende AlAs", "formula": "AlAs", "space_group": "F-43m", "defect": "Al on a site of As", "symbol": "Al_As", "level": "(+2/+1)", "series": ["Capture at the levels of Al_As in zinc-blende AlAs", "Capture at the (+2/+1) level of Al_As in zinc-blende AlAs, alone and with a neighbouring defect", "Capture at the (+2/+1) level of defects on a site of As in zinc-blende AlAs", "Capture at the (+2/+1) level of Al on an anion's site, in several hosts"], "method": "Every value is calculated by DFT, and not measured, in our plane-wave PAW DFT code. Each is under its method's name: the screened hybrid HSE06; DD-r²SCAN, which is r²SCAN with a share of 1/ε∞ = 0.121 of unscreened exact exchange; the middle-range hybrid HISS; or plain r²SCAN, whose gap is too narrow. The cell has 216 sites, on r²SCAN's lattice, with a shifted 2×2×2 k-mesh and smooth cutoffs centred on 300 eV (HSE06 and HISS) and 360 eV (DD-r²SCAN and r²SCAN). The defect's runs and the band edges take large frozen cores for As. Each charge's start came from a search of many sites, shapes and spins in r²SCAN and HSE06. HSE06 relaxed those starts. To find two states that a downhill path joins, one charge's structure is then given the other charge and relaxed. Each method relaxed both states at those spins, and followed each along the line through the minima, with closed shells kept unpolarised. Lower electronic states were searched for at both minima's structures, and not at the other points. The points take a looser SCF tolerance than the default, which moved a test's energy by under 0.2 meV. Where the carrier leaves its orbital on the defect, the difference of the two curves is extended as a straight line. Levels have Kumagai and Oba's correction (Phys. Rev. B 89, 195205), and count from that method's own band edges. The ions beyond the cell are added, as a second vibration that a point charge displaces, to the relaxation energies, Huang–Rhys factors, light, barriers and cross-sections. Cross-sections follow Alkauskas, Yan and Van de Walle (Phys. Rev. B 90, 075202), on each method's anharmonic curves. All take HSE06's electron–phonon coupling with the bands within 26 meV of the edge, uncorrected for the cell's charge, and a point charge's Sommerfeld factor at HSE06's harmonic mean mass. That analysis is by our own code. There is no spin–orbit coupling, dispersion term, vibrational entropy or narrowing of the gap by vibrations.", "lab_check": {"result": "This kind missed most of the marks that were set before it was compared with measurements. Only its levels passed. The figures are HSE06's, mostly for Si, Ge and GaN, and no gate oxide or silicon nitride was checked.", "levels": "Passed in HSE06 and DD-r²SCAN, and missed in the other two. 55 of 57 were found, and missed by 0.13 eV on average (10% of the gap), and by up to 0.67. DD-r²SCAN's missed by 0.13, HISS's by 0.18 and r²SCAN's by 0.28. Differences within a host missed by 0.14 eV, which is 90% of their mean size, though those over 0.2 eV had the right sign in 93% of pairs. The only three in oxides (Ga₂O₃ and ZnO) were all about 0.4 eV too shallow (34 to 71% of their depth). HSE06's gaps of GaN and AlN are 8% too narrow, and the other hybrids' 5 to 16% too wide. Oxides' gaps may be further off.", "relaxation_energies": "Missed. 20 were too large by 0.17 eV on average (53% of the measured mean), as an offset and not a factor, and the other hybrids' were larger still. In GaN about 0.07 eV of that comes from how the measured ones are defined. Changes within a host were good to 28%, and those over 0.1 eV had the right sign in 96% of pairs. Ten phonon energies were 37% too low, largely as they leave out the ions beyond the cell.", "light": "Missed. All 16 energies were too low, by 0.45 eV on average (17%; DD-r²SCAN's missed by 12% and HISS's by 11%) and by up to 1.3 in ZnO, though changes over 0.2 eV within a host all had the right sign. Ten widths in GaN were within 11% on average, but their order was unreliable.", "cross_sections": "Missed badly. 30 of 44 got a value. The 16 that release under three times their relaxation energy were off by a median factor of 10, and by up to 10⁵. The other 14 were off by a median factor of about 6,000, and by up to 10¹⁰ or more, nearly all too low, as were all 7 at attractive centres.", "barriers": "Missed. The cross-sections' own had a value for only 11, which missed by 0.02 eV on average, or as much as their size. Of the 16 classical barriers on the curves, 8 were under 0.1 eV, and the rest were 0.12 to 2.3 eV. So a high barrier or a small cross-section here doesn't show that the real capture is slow."}, "known_error": "A random sample, of 69 levels of 25 defects, was repeated in HSE06 in a cell about twice as large, at one k-point. In gaps over 2 eV the levels moved by 0.3% of the gap on average, the relaxation energies by 1.5% of their mean and the barriers by 5% of theirs. In narrower gaps those were 1.3%, 7% and 27%, the last mostly in a few cases. Cross-sections typically moved under twofold, but at worst by over 10⁵ (in Ge). By the later, fuller set of those repeats, about one in nine distances between the minima, and one in seven Huang–Rhys factors, moved by 10% or more. Searching 26 crossings in all coordinates changed their barriers by about 20% of their mean, and lowered 5 by over 0.1 eV. In a small cell, VASP's HSE06 repeated 172 sums of the two relaxation energies to 0.3% of their mean in the wider gaps, and to 0.5% in the narrower. In one more it ended in another electronic state, and was 55% higher. A barrier that rests on an extended curve is rough. Searching 47 defects again, with three times the random moves, found a state that was over 0.1 eV lower at 5 of their 154 stable charges (3%), all in oxides.", "definitions": "Q is the mass-weighted distance along the straight line from the higher charge's minimum (x = 0) to the lower's (x = 1). A charge's relaxation energy is its energy at the other's structure above its own minimum. Its phonon energy is from the cell's curvature along Q about that minimum, and its Huang–Rhys factor counts the phonons in its relaxation. A barrier on the curves is the least classical energy at which the two states meet, with the carrier at its band's edge. Tunnelling or a crossing off the line can make a real activation energy far lower, and a repulsive centre's field adds to it. Marcus's is (released − λ)²/4λ, for the mean relaxation energy λ, where the two are within twofold. A capture is inverted if it releases more than the final charge's relaxation energy. Light's energies are vertical ones, between the level and that band's edge. They're given where they lie in the gap and both charges keep the carrier on the defect, and don't show that it glows. A width is at half height, for a Gaussian. It takes one vibration along the line for all those in the cell, and so is narrower than they would give wherever soft and stiff ones both take part. A cross-section is for direct capture by many phonons alone, into one final structure, and is the coefficient over √(3kT/m), with the density-of-states mass. It leaves out capture through excited or hydrogen-like states, other vibrations, Auger capture and light, so a real one can be far larger. The carrier is taken to be in its band, though many oxides trap holes by themselves. A host's atom between the sites, with an empty site beside it, has sometimes just swung aside by about 1 Å, with its bonds whole. A small v is a vacancy.", "notes_with_values_in_HSE06_unless_they_name_another_method": ["Some of these results are doubtful; see the notes after them."], "band_gap_eV": {"HSE06": 2.08, "DD-r²SCAN": 2.35, "HISS": 2.38, "r²SCAN": 1.81}, "level_above_valence_band_eV": {"HSE06": 0.07, "DD-r²SCAN": 0.11, "HISS": 0.2, "r²SCAN": -0.14}, "distance_between_the_minima_u½Å": {"HSE06": 3.5, "DD-r²SCAN": 3.39, "HISS": 3.75, "r²SCAN": 2.53}, "longest_move_of_an_atom_Å": {"HSE06": 0.53, "DD-r²SCAN": 0.52, "HISS": 0.59, "r²SCAN": 0.33}, "part_of_each_relaxation_energy_from_ions_beyond_the_cell_eV": 0.03, "states": [{"charge": 2, "net_spin_μB": 2, "structure_in_HSE06": "One Al lies 0.53 Å from a 4-fold site of As, with 3 Al at 2.64 to 2.65 Å.", "relaxation_is_a_rough_one_from_an_extended_curve_in": "HSE06, DD-r²SCAN and r²SCAN", "relaxation_energy_eV": {"HSE06": 0.36, "DD-r²SCAN": 0.34, "HISS": 0.47, "r²SCAN": 0.21}, "phonon_energy_meV": {"HSE06": 15, "DD-r²SCAN": 14, "HISS": 17, "r²SCAN": 14}, "Huang_Rhys_factor": {"HSE06": 24.0, "DD-r²SCAN": 23.0, "HISS": 27.0, "r²SCAN": 13.0}}, {"charge": 1, "net_spin_μB": 3, "structure_in_HSE06": "One Al lies on a 4-fold site of As, with 4 Al at 2.67 Å.", "relaxation_energy_eV": {"HSE06": 0.84, "DD-r²SCAN": 0.82, "HISS": 1.0, "r²SCAN": 0.49}, "phonon_energy_meV": {"HSE06": 32, "DD-r²SCAN": 32, "HISS": 34, "r²SCAN": 30}, "Huang_Rhys_factor": {"HSE06": 26.0, "DD-r²SCAN": 25.0, "HISS": 29.0, "r²SCAN": 16.0}}], "electron_capture": {"reaction": "Al_As(+2) + e⁻ → Al_As(+1)", "centre": "attractive", "energy_released_eV": {"HSE06": 2.02, "DD-r²SCAN": 2.24, "HISS": 2.18, "r²SCAN": 1.95}, "barrier_rests_on_an_extended_curve_in": "HSE06, DD-r²SCAN, HISS and r²SCAN", "barrier_on_the_curves_eV": {"HSE06": "0.3 to 0.8, by where the extension begins", "DD-r²SCAN": "0.5 to 0.9, by where the extension begins", "HISS": "0.3 to 0.9, by where the extension begins"}, "emitted_light_eV": {"HSE06": 1.18, "DD-r²SCAN": 1.42, "HISS": 1.18, "r²SCAN": 1.46}, "its_width_at_0_K_eV": {"HSE06": 0.32, "DD-r²SCAN": 0.34, "HISS": 0.33, "r²SCAN": 0.3}, "doubts_on_the_cross_section": "An attractive centre often captures much faster through its hydrogen-like states.", "direct_multiphonon_cross_section_at_300_K_cm²": {"r²SCAN": 7e-23}, "in_HSE06": {"coupling_eV_per_u½Å": 0.028, "coupling_taken_at": "Al_As(+2)", "Sommerfeld_factor_at_300_K": 18.0}}, "hole_capture": {"reaction": "Al_As(+1) + h⁺ → Al_As(+2)", "centre": "repulsive", "energy_released_eV": {"HSE06": 0.07, "DD-r²SCAN": 0.11, "HISS": 0.2, "r²SCAN": -0.14}, "barrier_on_the_curves_eV": {"DD-r²SCAN": 0.07, "HISS": 0.07}, "absorbed_light_that_frees_the_carrier_eV": {"HSE06": 0.91, "DD-r²SCAN": 0.93, "HISS": 1.2, "r²SCAN": 0.35}, "direct_multiphonon_cross_section_at_300_K_cm²": {"HSE06": 2.7e-17, "DD-r²SCAN": 9.2e-17, "HISS": 8.8e-17, "r²SCAN": 2.5e-19}, "its_range_among_the_hybrids_in_decades": 0.5, "in_HSE06": {"coupling_eV_per_u½Å": 0.021, "coupling_taken_at": "Al_As(+2)", "Sommerfeld_factor_at_300_K": 0.026, "coefficient_at_300_K_cm³_per_s": 3.3e-10, "cross_section_cm²": {"150 K": 5.4e-19, "450 K": 1.1e-16}, "its_activation_energy_near_300_K_eV": 0.11}}, "agreement_between_methods": {"the_level_lies": {"in the gap's lower half": "HSE06, DD-r²SCAN and HISS", "outside the gap": "r²SCAN"}, "the_electron's_capture_is": {"inverted": "HSE06, DD-r²SCAN, HISS and r²SCAN"}, "the_hole's_capture_is": {"not inverted": "HSE06, DD-r²SCAN, HISS and r²SCAN"}, "range_of_λ_among_the_hybrids_as_percent_of_its_mean": 24}, "atoms_in_HSE06": {"orbital_that_takes_the_carrier": "By Löwdin's projections at x = 0.4 and one k-point, which can make like atoms differ, it has 34% on Al1 (mostly p) and 23% on Al5 (mostly p), and 8% on the half of the atoms that is furthest from the defect.", "bonds_and_near_distances_that_change_most_Å_from_+2_to_+1": ["Al5–Al1 3.470 → 2.668", "As2–Al5 2.397 → 2.438", "As4–Al5 2.397 → 2.438", "Al5–As3 2.397 → 2.438", "Al7–As2 2.508 → 2.469", "Al6–As3 2.508 → 2.470"], "columns": "atom | place at x = 0, in Å from the defect's middle | move to x = 1, in Å | moments at x = 0 and 1, in μB | Bader charges likewise", "nearest_atoms": ["Al1 | 0.00 0.00 0.00 | 0.31 0.31 -0.30 | 0.59 0.89 | -0.47 -0.52", "Al2 | 1.94 -1.27 1.27 | -0.10 0.04 -0.03 | 0.20 0.24 | 1.85 1.76", "Al3 | -1.27 -1.27 -1.94 | 0.04 0.03 0.10 | 0.20 0.24 | 1.85 1.76", "Al4 | -1.27 1.94 1.27 | 0.04 -0.10 -0.03 | 0.20 0.24 | 1.85 1.76", "Al5 | 2.00 2.00 -2.00 | -0.16 -0.16 0.16 | 0.01 0.24 | 1.92 1.76", "As1 | 0.29 -2.54 2.54 | 0.00 -0.01 0.01 | 0.06 0.05 | -2.02 -2.05", "As2 | 3.16 3.16 -0.25 | 0.01 0.01 -0.04 | 0.00 0.05 | -2.05 -2.05", "As3 | 3.16 0.25 -3.16 | 0.01 0.04 -0.01 | 0.00 0.05 | -2.05 -2.05", "As4 | 0.25 3.16 -3.16 | 0.04 0.01 -0.01 | 0.00 0.05 | -2.05 -2.05", "Al6 | 4.59 1.73 -4.59 | 0.00 0.00 0.00 | 0.00 0.01 | 2.06 2.07", "Al7 | 4.59 4.59 -1.73 | 0.00 0.00 0.00 | 0.00 0.01 | 2.06 2.07"]}, "curves_in_HSE06": {"columns": "x | Q in u½Å | the cell's energy in eV above its own minimum, of Al_As(+2) | of Al_As(+1). Brackets mark a point that the curve leaves out, as one charge's electrons are changing their state there or before it, and a dash one that wasn't obtained.", "points": ["-2.26 | -7.92 | 2.476 | –", "-1.70 | -5.94 | 1.306 | –", "-1.13 | -3.96 | 0.524 | (2.042)", "-0.57 | -1.98 | 0.115 | (1.498)", "0.00 | 0.00 | 0.000 | 0.811", "0.20 | 0.70 | 0.012 | 0.576", "0.40 | 1.40 | 0.046 | 0.362", "0.60 | 2.10 | 0.103 | 0.181", "0.80 | 2.80 | 0.188 | 0.051", "1.00 | 3.50 | (0.307) | 0.000", "1.34 | 4.69 | (0.532) | 0.227", "1.53 | 5.35 | – | 0.655", "1.72 | 6.03 | – | 1.465", "1.90 | 6.63 | – | 2.673"]}, "host_crystal": {"primitive_cell_Å": ["2.8394 -2.8394 0.0000", "-2.8394 0.0000 -2.8393", "2.8394 2.8394 0.0000"], "supercell_matrix": [[-3, -6, -3], [-3, 0, 3], [-3, 0, -3]], "nearest_image_Å": 17, "means_over_directions_in_r²SCAN": {"optical_permittivity": 8.26, "static_permittivity": 10.3, "mean_longitudinal_optical_phonon_meV": 49}, "masses_of_one_band_and_valley_in_HSE06": {"electron": {"density_of_states": 0.35, "harmonic_mean": 0.31}, "hole": {"density_of_states": 0.94, "harmonic_mean": 0.25}}}, "notes_on_the_results": {"notes_with_values_in_HSE06_unless_they_name_another_method": ["Al_As(+2) is never the lowest charge (a negative U), by at least 0.00 eV: +4 and +1 are equal at 0.07 eV from the valence band's edge.", "In HSE06, DD-r²SCAN and HISS the range of the electron's barrier includes an extension from a point at which two orbitals seem to mix, which tends to be too high.", "In r²SCAN the level lies outside the gap, so one of the two charges would give up its carrier to a band."]}, "run_times": ["HSE06 relaxation and search for lower electronic states in our DFT code, 3 runs (216 atoms): 31 to 35 s each on one H100.", "HSE06 in our DFT code: both charges' relaxations, the points of both curves, and the searches for lower electronic states (216 atoms): 368 s on one H100.", "HSE06 relaxation of the perfect supercell, and band edges in the primitive cell, in our DFT code (216 atoms): 13 s on one H100.", "HSE06 electron–phonon couplings with the band edges in our DFT code (216 atoms): 226 s on one H100.", "DD-r²SCAN in our DFT code: both charges' relaxations, the points of both curves, and the searches for lower electronic states (216 atoms): 907 s on one H100.", "DD-r²SCAN relaxation of the perfect supercell, and band edges in the primitive cell, in our DFT code (216 atoms): 24 s on one H100.", "HISS in our DFT code: both charges' relaxations, the points of both curves, and the searches for lower electronic states (216 atoms): 370 s on one H100.", "HISS relaxation of the perfect supercell, and band edges in the primitive cell, in our DFT code (216 atoms): 28 s on one H100.", "r²SCAN in our DFT code: both charges' relaxations, the points of both curves, and the searches for lower electronic states (216 atoms): 3,799 s on 32 vCPUs (AMD EPYC 9755).", "r²SCAN relaxation of the perfect supercell, and band edges in the primitive cell, in our DFT code (216 atoms): 75 s on 32 vCPUs (Intel Xeon)."]}